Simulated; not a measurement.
{"formula": "Au3InSb", "space_group": "Cmcm", "property": "Mössbauer parameters", "of": {"nucleus": "197Au"}, "method": {"name": "r²SCAN", "program": "dft", "known_error": "Those of linear gold(I) were 11 to 38% too small, and those of square-planar gold(III) up to 1.9 mm/s off, most of all where the measured one is near zero."}, "notes": ["Spin–orbit coupling is left out, which can move the gradients at and beside Au, In and Sb. In our tests it moved some heavy elements' by next to nothing, and Bi's in Bi₂Se₃ by over half.", "The line was fitted to shifts from −1.47 to +2.45 mm/s, so one outside that range may be further off."], "structure": {"cell": {"a": 4.26, "b": 15.475, "c": 7.203}, "sites": [["Au", "4c", 0, 0.0467, 0.25], ["Au", "8f", 0, 0.3478, 0.5607], ["In", "4c", 0, 0.2378, 0.25], ["Sb", "4c", 0, 0.4422, 0.25]], "relaxed_in": "r²SCAN", "starting_structure": "a calculated one from the Alexandria database"}, "values": {"sites": {"Au1": {"isomer_shift_mm_per_s": null, "quadrupole_splitting_mm_per_s": 2.08, "Vzz_1e21_V_per_m2": 19.1, "asymmetry": 0.4, "Vzz_axis": "along c"}, "Au2": {"isomer_shift_mm_per_s": null, "quadrupole_splitting_mm_per_s": -3.0, "Vzz_1e21_V_per_m2": -28.3, "asymmetry": 0.06, "Vzz_axis": "at 18° to its shortest bond (to Sb)"}}}, "ground_state": {"method": "r²SCAN", "program": "dft", "energy_above_hull_meV_per_atom": 40, "magnetic_order": "none"}, "notes_on_the_results": {"notes": ["The parameters are for atoms at rest. Velocities are for the γ ray of 77.3 keV. The splitting has the sign of eQVzz, for the ground level's tabulated quadrupole moment Q of +547 mb (Stone, IAEA, INDC(NDS)-0833, 2021). A site's number counts its element's sites in the structure's order.", "At Au1 the isomer shift comes out as +2.31 mm/s.", "At Au2 the isomer shift comes out as +2.81 mm/s.", "By Löwdin's projections in the DFT code, Au1's d orbitals hold 9.71 electrons, and dxy + dx²−y² − (dxz + dyz)/2 − dz² is −0.14, with z along the axis of Vzz; Au2's d orbitals hold 9.67 electrons, and dxy + dx²−y² − (dxz + dyz)/2 − dz² is +0.08, with z along the axis of Vzz. These counts move charge from anions to cations, so they compare only between sites with like neighbours, and to about 0.03 electron. A positive imbalance makes Vzz more positive, but uneven p orbitals, which aren't counted, often outweigh it.", "The isomer shift is against a source in Pt, from the density at the nucleus by a straight line that is fitted to the measured shifts of 12 sites. It misses those by nearly a fifth of their range, so the shift isn't given as a value."]}, "run_times": {"this_property": ["r²SCAN single point with electric field gradients (10 atoms, 1,728 k-points): 36 s on 16 vCPUs (Intel Xeon).", "r²SCAN single point with electric field gradients on a coarser k-mesh as a check (10 atoms, 900 k-points): 3.6 min on 4 vCPUs (Intel Xeon).", "r²SCAN single point (10 atoms, 384 k-points): 82 s on 4 vCPUs (Intel Xeon).", "Together these used 29 vCPU-minutes."]}}